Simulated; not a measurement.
{"formula": "Au2InBi2", "space_group": "P6_3/mmc", "property": "electric field gradients and quadrupole couplings", "method": {"name": "r²SCAN+rVV10", "program": "dft", "known_error": "These runs use's own PAW data, which differ from the ground state's."}, "notes": ["Spin–orbit coupling is left out, which can move the gradients at and beside Au, In and Bi. In our tests it moved some heavy elements' by next to nothing, and Bi's in Bi₂Se₃ by over half."], "caution": "Some of these results are doubtful; see the notes after them.", "values": {"sites": {"Au": {"Vzz_1e21_V_per_m2": -7.8, "asymmetry": 0.0, "isotope": "197Au", "quadrupole_coupling_size_MHz": 103, "highest_NQR_line_MHz": 51.6}, "In": {"Vzz_1e21_V_per_m2": 4.78, "asymmetry": 0.0, "isotope": "115In", "quadrupole_coupling_size_MHz": 89.3, "highest_NQR_line_MHz": 14.9}, "Bi": {"Vzz_1e21_V_per_m2": 10.6, "asymmetry": 0.0, "Vzz_axis": "along c (towards a neighbouring Au)", "isotope": "209Bi", "quadrupole_coupling_size_MHz": 108, "highest_NQR_line_MHz": 18.0}}}, "structure": {"cell": {"a": 4.713, "c": 13.415}, "sites": [["Au", "4f", "1/3", "2/3", 0.1486], ["In", "2b", 0, 0, 0.25], ["Bi", "4f", "1/3", "2/3", 0.577]], "relaxed_in": "r²SCAN+rVV10", "starting_structure": "a calculated one, made by putting other elements into a structure from the Materials Project or the Crystallography Open Database and relaxing it with the learned potential PET-OMat"}, "ground_state": {"method": "r²SCAN+rVV10", "program": "dft", "energy_above_hull_meV_per_atom": 92, "magnetic_order": "none"}, "notes_on_the_results": {"notes": ["The gradients are for atoms at rest. Vzz is the tensor's principal value of largest size. A coupling is the size of eQVzz/h, for the isotope's tabulated quadrupole moment Q (Stone, IAEA, INDC(NDS)-0833, 2021, and for Bi arXiv:2503.19488).", "By Löwdin's projections in the DFT code, Bi's p orbital along the axis of Vzz holds 1.02 electrons, and the two across it 1.07 each on average. These counts move charge from anions to cations, so they compare only between sites with like neighbours, and to about 0.03 electron. In our tests an imbalance of under 0.2 electron followed the gradient poorly.", "The gradient at Au is less sure than the known error says. Those of linear gold(I) were 11 to 38% too small, and those of square-planar gold(III) up to 1.9 mm/s off, most of all where the measured one is near zero.", "At Au and In, a coarser mesh of k-points may change the gradient by up to a quarter, or by 0.04 × 10²¹ V/m² where it is small.", "The remaining notes are on the crystal's structure and ground state.", "Spin–orbit coupling takes the ground state's density of states at the Fermi level from 0.37 to 0.44 per eV per atom."]}, "run_times": {"this_property": ["r²SCAN+rVV10 single point with electric field gradients (10 atoms, 1,734 k-points): 96 s on 4 vCPUs (Intel Xeon).", "r²SCAN+rVV10 single point with electric field gradients on a coarser k-mesh as a check (10 atoms, 980 k-points): 22 s on 4 vCPUs (Intel Xeon).", "r²SCAN+rVV10 single point (10 atoms, 484 k-points): 31 s on 4 vCPUs (AMD EPYC).", "Together these used 9.9 vCPU-minutes."]}}